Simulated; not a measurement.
{"formula": "In6S7", "space_group": "P2_1/m", "property": "relaxed structure and ground state", "method": {"name": "r²SCAN+D3", "program": "dft", "in_general": "The crystal is relaxed with density functional theory in a plane-wave PAW code, using r²SCAN+D3, with spin. That is r²SCAN, a meta-GGA functional, with the D3(BJ) correction for dispersion forces. DFT starts from a learned potential's guess (PET-MAD or PET-OMat) where that lies near the starting structure, and from the starting structure too where the guess goes far. A few collinear magnetic orders are tried wherever a moment survives, and the relaxation keeps the starting symmetry unless such an order lowers it. All this is at 0 K, for perfectly ordered crystals, without zero-point energy, spin–orbit coupling or a Hubbard U. D3 adds an attraction between pairs of atoms, whose strength goes by their elements and their numbers of neighbours. It is used with Becke–Johnson damping and without its three-body term. D4 has one, but its pair terms differ too, since they depend on charges and have other fitted numbers. In the binding between layers, chains or molecules, that difference outweighed the triples in about half of 38 crystals that we compared. For some elements the pairs' strength can change abruptly with the number of neighbours, which put steps of up to 75 meV per atom in the energies of their measured crystals as we scaled the cells. Such steps turned up with Cr, Mn, Fe, Co, Ni, Ge, Mo, Tc, Ru, Pd, In, Sn, W, Re, Tl and Pb, though seldom with some of them."}, "notes": ["The dispersion term of r²SCAN+D3 can change abruptly with an atom's number of neighbours. As we scaled measured crystals' cells, this put steps of up to 5 meV per atom in the energies of some with In. We didn't check this crystal or its elements' references for such a step. One could make its cell and energy wrong."], "structure": {"cell": {"a": 9.103, "b": 3.884, "c": 17.193, "beta": 101.8}, "sites": [["In", "2e", 0.0235, 0.25, 0.1046], ["In", "2e", 0.065, 0.25, 0.6219], ["In", "2e", 0.3265, 0.25, 0.9686], ["In", "2e", 0.4649, 0.25, 0.775], ["In", "2e", 0.6454, 0.25, 0.4534], ["In", "2e", 0.815, 0.25, 0.6894], ["S", "2e", 0.1164, 0.25, 0.8457], ["S", "2e", 0.1647, 0.25, 0.4945], ["S", "2e", 0.2441, 0.25, 0.2265], ["S", "2e", 0.5368, 0.25, 0.0905], ["S", "2e", 0.556, 0.25, 0.5906], ["S", "2e", 0.756, 0.25, 0.3246], ["S", "2e", 0.8313, 0.25, 0.9681]], "relaxed_in": "r²SCAN+D3", "starting_structure": "a measured one from the Crystallography Open Database", "before_relaxation": {"space_group": "P2_1/m", "cell": {"a": 9.09, "b": 3.887, "c": 17.192, "beta": 101.95}, "sites": [["In", "2e", 0.0213, 0.25, 0.1044], ["In", "2e", 0.0662, 0.25, 0.6214], ["In", "2e", 0.3281, 0.25, 0.9682], ["In", "2e", 0.4704, 0.25, 0.7747], ["In", "2e", 0.6447, 0.25, 0.4535], ["In", "2e", 0.8181, 0.25, 0.6889], ["S", "2e", 0.1174, 0.25, 0.8461], ["S", "2e", 0.1654, 0.25, 0.4947], ["S", "2e", 0.2403, 0.25, 0.2283], ["S", "2e", 0.5359, 0.25, 0.0895], ["S", "2e", 0.5562, 0.25, 0.5906], ["S", "2e", 0.7563, 0.25, 0.3257], ["S", "2e", 0.8311, 0.25, 0.9675]]}}, "values": {"volume_Å3_per_atom": 22.89, "density_g_per_cm3": 5.1, "formation_energy_eV_per_atom": -0.724, "band_gap_eV": 0.35, "least_direct_gap_eV": 0.35, "magnetic_order": "none"}, "measured": ["Measured at an unlisted temperature: a = 9.090 Å, b = 3.887 Å, c = 17.192 Å and β = 101.95° (Hogg and Duffin, Acta Crystallographica 23, 111, 1967; COD 2310405). The relaxed volume is 0.1% larger. In the measured cell, the relaxed fractional coordinates put every atom within 0.06 Å of its measured place."], "notes_on_the_results": {"notes": ["Relaxed In₆S₇: space group P2_1/m, 26 atoms in the primitive cell, 22.89 Å³ per atom, 5.10 g/cm³", "Neighbours: In1, In3 and In5 have 6 S at 2.53 to 2.79 Å [InS₆ octahedron, angles 84 to 99°]. In2 has 5 S (1 at 2.54, 2 at 2.58 and 2 at 3.23 Å) and 1 In at 2.76 Å [1 more S at 3.78 Å]. In4 has 8 S at 3.02 to 3.62 Å [1 more S at 4.20 Å]. In6 has 3 S (2 at 2.54 and 1 at 2.61 Å) and 1 In at 2.76 Å [InS₃, with angles of 96 and 100°]. S1 has 5 In (3 at 2.54 to 2.56 and 2 at 3.43 to 3.62 Å). S2 and S3 have 5 In (3 at 2.54 to 2.63 and 2 at 3.23 to 3.29 Å). S4 and S6 have 5 In (3 at 2.53 to 2.62 and 2 at 3.02 to 3.06 Å). S5 has 5 In (4 at 2.61 to 2.67 and 1 at 3.44 Å). S7 has 5 In (1 at 2.63, 2 at 2.77 and 2 at 2.79 Å).", "Formation energy: −0.724 eV per atom, from fcc In (space group Fm-3m, not its usual form) and orthorhombic S₈ (space group Fddd).", "Magnetism: no moments survive from a start with parallel spins.", "Band gap (r²SCAN+D3): 0.35 eV, direct, at the zone-boundary point k = (0, 0, 0.5). Here k is in the reciprocal axes of the conventional cell."]}, "run_times": {"this_calculation": ["The learned potential PET-MAD, first guess at the structure, which DFT may not use (26 atoms): 12 s on 4 vCPUs (Intel Xeon).", "r²SCAN+D3 single point (26 atoms, 16 k-points, spin-polarised): 16 s on 16 vCPUs (Intel Xeon).", "r²SCAN+D3 relaxation, 2 runs (26 atoms): 24 s (72 k-points, 2 steps) and 42 s (36 k-points, 10 steps) on 16 vCPUs (Intel Xeon).", "r²SCAN+D3 single point with band energies, 2 runs (26 atoms, 48 k-points): 30 s (bands at 82 k-points) and 38 s (bands at 18 k-points) on 16 vCPUs.", "s-dftd3, D3 dispersion energies at several volumes (26 atoms): 2 s on 4 vCPUs (AMD EPYC).", "Together these used 41 vCPU-minutes."]}}